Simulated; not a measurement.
{"title": "Diffusion of Li through Ta₂C, by Ta vacancies", "series": ["Guests in Ta₂C, on the Ta site", "Li in conducting carbides, on a metal's site"], "method": "Plane-wave PAW DFT in our DFT code, in a neutral periodic cell of the ideal crystal, of fixed size, at 0 K, with no zero-point energy or spin–orbit coupling. The learned potential PET-OMat-S 1.0 proposed starting structures, and gives none of the values. r²SCAN relaxed them with quicker settings: a 2×2×2 k-mesh, a smearing of 0.2 eV, coarser grids, larger cores for a host's late metals, and plane waves that fade out around 390 eV. r²SCAN's energies are single points at those structures, on a 6×6×6 mesh (interpolated from a coarser one) with that cutoff at 390 eV and a search for lower electronic and magnetic states, and are extrapolated from a smearing of 0.1 eV to none. PBEsol, RPBE and optB86b-vdW gave single points on the coarse mesh, with spin only where r²SCAN has moments and with those structures stretched to each one's own lattice, and take r²SCAN's correction for the mesh. Tantalum has 13 valence electrons.", "search": "The potential found 17 forms and tried 75 paths between them. r²SCAN then made 15 relaxations, screened the saddles that could matter by single points, and made 5 climbing-image elastic bands, from bent starts. No saddle's vibrations were calculated. The search allows one vacancy, within 5.5 Å of the guest, and at most one host atom on a wrong site, so it leaves out clusters of vacancies. This is diffusion through the perfect lattice, while in a real film grain boundaries are often much faster.", "definitions": "The migration barrier is the highest saddle of the lowest path found on which the guest can travel without end, over the defect's lowest form. The pair has to travel as a whole, so the vacancy must also get round the guest, or leave it and come back. A binding energy is positive where the two attract. The activation energies are the highest saddle over the lone guest on its site, with and without the cost of making the vacancy, and hold at low temperature while few guests are paired. But where a vacancy costs less than the binding energy, most guests on these sites are paired in equilibrium, so the one with equilibrium vacancies counts from the pair, and equals the migration barrier. Clusters aren't allowed for. A guest that prefers another sort of site has to pay that difference too. A removed host atom goes to a reservoir at either of two limits. Each is where the host meets that pure element (body-centred cubic Ta; diamond) or, if that comes first, where the other element's vacancies cost nothing. Each method has its own limits, which are named as in r²SCAN. These are outer bounds, which ignore antisites, the host's other compounds and any that the guest would form. A relaxation volume is by how much the defect would swell the crystal at a fixed shape (which the bulk modulus also assumes), and directions are on the conventional cell's three axes.", "known_errors": "Against measurements, the main method's activation energies with equilibrium vacancies, taken at a pure element's chemical potential or midway between the two and not at these records' narrower limits, were 51% off on average (2.25 eV, and at worst 101% too high, for Mo in MoSi₂) for 10 cases in TiC, ZrC, NbC, NiAl, MoSi₂, TiSi₂, CoSi₂ and TiN, and 9 were too high. That misses our mark for the values. The other functionals erred alike. The cell's size and the search's limits explain a part. The rest, which wasn't tested, is probably that real samples are off stoichiometry, and diffuse by clusters of defects or along boundaries. So diffusion in a real film may be many decades faster. The barrier wasn't checked apart from the other terms. In tests, a final mesh 1.6 times as dense moved 9 barriers by 0.01 eV on average (0.4% of their size, and 0.03 eV at most), and 21 vacancies' formation energies by 0.03 eV on average (1.4% of their size, and 0.13 eV at most). Cells of twice the size moved 14 barriers by 0.09 eV on average (3.0% of their size, and 0.39 eV at most), and 12 vacancies' formation energies by 0.07 eV on average (2.3% of their size, and 0.29 eV at most). VASP in our DFT code's place moved 7 barriers by 0.01 eV on average (0.3% of their size, and 0.02 eV at most), and 4 vacancies' formation energies by 0.01 eV on average (0.3% of their size, and 0.02 eV at most). The search can miss a lower path or form. Of 53 routes that a test searched again, twice as hard and with other potentials, 4 ended with a saddle or a resting form over 0.1 eV lower, and 2 with one that much higher, by up to 23% of the barrier. Binding energies are less sure in proportion. The denser mesh moved 7 of them by 0.03 eV on average (9% of their size, and 0.06 eV at most), and the larger cells moved 10 by 0.04 eV (10%, and 0.14 eV at most).", "host": {"name": "Ta₂C", "structure": "anti-CdI₂ type", "space_group": "P-3m1 (164)", "r²SCAN lattice constants, Å": [3.11, 3.11, 4.942], "r²SCAN bulk modulus, GPa": 270, "supercell": "108 sites, at least 11.85 Å from their images", "formation energy, eV per atom": {"r²SCAN": -0.73, "PBEsol": -0.67, "RPBE": -0.66, "optB86b-vdW": -0.66}, "r²SCAN mean Bader charges, e": {"Ta": 1.0, "C": -2.01}, "r²SCAN chemical potentials, in eV from the pure elements'": {"Ta-rich": {"Ta": 0.0, "C": -2.19}, "C-rich": {"Ta": -1.1, "C": 0.0}}}, "values": {"migration barrier, eV": {"r²SCAN": 3.69, "PBEsol": 3.65, "RPBE": 3.56, "optB86b-vdW": 3.46}, "vacancy's formation energy, eV": {"against pure Ta": {"r²SCAN": 5.46, "PBEsol": 5.68, "RPBE": 5.16, "optB86b-vdW": 5.49}, "Ta-rich": {"r²SCAN": 5.46, "PBEsol": 5.68, "RPBE": 5.16, "optB86b-vdW": 5.49}, "C-rich": {"r²SCAN": 4.36, "PBEsol": 4.68, "RPBE": 4.17, "optB86b-vdW": 4.5}}, "activation energy with equilibrium vacancies, eV": {"Ta-rich": {"r²SCAN": 8.11, "PBEsol": 8.27, "RPBE": 7.68, "optB86b-vdW": 7.95}, "C-rich": {"r²SCAN": 7.01, "PBEsol": 7.27, "RPBE": 6.69, "optB86b-vdW": 6.96}}, "binding energy of the lowest pair, eV": {"r²SCAN": 1.03, "PBEsol": 1.07, "RPBE": 1.04, "optB86b-vdW": 1.0}, "activation energy at a fixed concentration of vacancies, eV": {"r²SCAN": 2.65, "PBEsol": 2.58, "RPBE": 2.52, "optB86b-vdW": 2.46}, "r²SCAN binding energy of a pair 5.39 Å apart, partly with the quicker settings, eV": 0.0, "the path's highest hop that moves the guest": {"in which": "the guest moves 3.15 Å", "its top over the lowest pair, eV": {"r²SCAN": 2.44, "PBEsol": 2.37, "RPBE": 2.31, "optB86b-vdW": 2.32}}, "directions": "That barrier is for travel within the (0 0 1) plane or any equivalent. A vacancy that goes further than 5.5 Å from the guest wasn't tried, and might open more directions at that barrier.", "migration barrier in all three dimensions (an upper bound), eV": {"PBEsol": 6.0, "RPBE": 5.86, "optB86b-vdW": 5.89}}, "rates": {"about": "Each is log₁₀ of a rate in s⁻¹, as ν exp(−E/kT) with that functional's energy. ν is 3.2 THz, the frequency in a sine-shaped well of the limiting hop's r²SCAN height, length and mass. That leaves out the entropy and the number of equivalent hops, which can add two or more decades, and an error of 0.1 eV is 0.75 decades at 400 °C.", "one pair's passages over the highest saddle": {"100 °C": {"r²SCAN": -37.3, "PBEsol": -36.8, "RPBE": -35.6, "optB86b-vdW": -34.3}, "400 °C": {"r²SCAN": -15.1, "PBEsol": -14.8, "RPBE": -14.1, "optB86b-vdW": -13.4}, "800 °C": {"r²SCAN": -4.8, "PBEsol": -4.6, "RPBE": -4.2, "optB86b-vdW": -3.8}}}, "the lowest form, in r²SCAN": {"form": "The guest is on a site of Ta, 0.1 Å from its centre. Empty site: Ta (3.1 Å from the guest).", "guest's nearest atoms' distances, Å": {"C": [2.15, 2.2, 2.2]}, "guest's moment, μB": 0.0, "relaxation volume, Å³": -2.4, "atoms around the guest (x y z from it, Å)": "C -1.55 -0.89 1.20; C 1.64 -0.88 1.17; C 0.05 1.86 1.17; Ta 0.05 -1.73 2.39; Ta -1.48 0.91 2.39; Ta 1.57 0.90 2.37; Ta -1.49 -2.62 -0.08; Ta -3.02 0.02 -0.08; Ta 1.59 -2.62 -0.09; Ta -1.47 2.69 -0.09; Ta -1.54 0.99 -2.56; Ta 0.09 -1.82 -2.56; Ta 3.19 -0.04 -0.06; Ta 1.56 2.78 -0.06"}, "the highest saddle, in r²SCAN": {"on a hop in which": "an atom of Ta moves 3.11 Å", "that atom's nearest atoms' distances, Å": {"Ta": [2.69, 2.8, 2.81, 3.31, 3.31, 3.43], "C": [2.71, 2.86, 2.9, 2.99], "Li": [2.78]}, "guest's nearest atoms' distances, Å": {"C": [2.09, 2.2, 2.2]}, "guest's moment, μB": 0.0, "relaxation volume, Å³": -5.1, "atoms around the guest (x y z from it, Å)": "C 0.04 1.73 1.17; C 1.61 -1.04 1.09; C -1.56 -1.04 1.15; Ta 0.81 -2.24 -1.42; Ta -1.49 0.76 2.36; Ta 1.56 0.76 2.36; Ta -1.48 2.54 -0.12; Ta 0.07 -1.89 2.26; Ta 1.57 2.53 -0.11; Ta -3.03 -0.13 -0.12; Ta 3.06 -0.18 -0.13; Ta -1.54 0.75 -2.59; Ta 1.63 0.75 -2.56; Ta -1.60 -2.81 -0.09"}, "path": {"about": "Energies here are r²SCAN's with the quicker settings, over form A, which is the lowest with the final ones. These hops can be repeated without end, and each round advances the guest by 1.56 Å along [1 1 0] on average.", "forms": {"A": {"energy, eV": 0.0, "form": "The guest is on a site of Ta, 0.1 Å from its centre. Empty site: Ta (3.1 Å from the guest)."}, "B": {"energy, eV": 1.06, "form": "The guest is on a site of Ta, 0.11 Å from its centre. Empty site: Ta (3.1 Å from the guest)."}}, "hops": [{"from": "A", "to": "B", "in which": "an atom of Ta moves 3.11 Å", "top, eV": 3.68}, {"from": "B", "to": "B", "in which": "the guest moves 3.15 Å", "top, eV": 2.4}, {"from": "B", "to": "A", "in which": "an atom of Ta moves 3.11 Å", "top, eV": 3.68}, {"from": "A", "to": "A", "in which": "the guest moves 3.23 Å", "top, eV": 1.23}]}, "run_times": ["r²SCAN relaxation of the perfect supercell, in our DFT code (108 atoms): 64 s on 16 vCPUs (AMD EPYC).", "r²SCAN single points at the full cutoff, on the fine mesh with a search for lower electronic states, and on the coarse mesh, in our DFT code, 9 runs (107 to 108 atoms): 598 to 2,138 s each on 16 vCPUs (AMD EPYC, AMD EPYC 9755, Intel Xeon).", "single points in PBEsol, RPBE, optB86b-vdW, in our DFT code, 4 runs (107 to 108 atoms): 102 to 1,503 s each on 8 vCPUs (AMD EPYC, AMD EPYC 9755, Intel Xeon).", "relaxations of a reference crystal or molecule in each functional, in our DFT code, 8 runs (1 to 8 atoms): 4 to 23 s each on 8 vCPUs (AMD EPYC).", "a search for forms and paths with the learned potential PET-OMat-S 1.0, which only proposes structures (107 atoms): 855 s on 8 vCPUs (AMD EPYC).", "a stretch of the search for the lowest path, which is many r²SCAN relaxations and elastic bands, in our DFT code, 2 runs (107 atoms): 77 to 2,954 s each on 16 vCPUs (AMD EPYC).", "a search for single sites' forms with the learned potential PET-OMat-S 1.0, which only proposes structures, 2 runs (107 to 108 atoms): 58 to 214 s each on 4 vCPUs (Intel Xeon).", "r²SCAN relaxations of one site, in our DFT code, 2 runs (107 to 108 atoms): 140 to 220 s each on 8 vCPUs (AMD EPYC)."]}